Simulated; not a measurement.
{"title": "Co-reactant's ligand exchange, on β-Si₃N₄(0001) with 6.0 NH₂ and 6.0 NH per nm²: first AlMe₃ monomer binds at N–H and loses Me as CH₄; and in this step NH₃ replaces the grafted group's Me with NH₂, releasing CH₄, helped by one NH₃ from the gas, which passes the proton on", "sort": "co-reactant's ligand exchange", "process": "Steps of this sort occur in a co-reactant's half-cycle of atomic layer deposition. These molecules and this surface are one of many combinations that were calculated for comparison, and need not be a working process.", "equation": "N–AlMe₂* + NH₃ + NH₃ → N–AlMe(NH₂)* + CH₄ + NH₃", "notation": "A star marks what is bound to the surface. The atoms before a grafted atom count the surface's hydrogens that its ligands have taken, and it may be bonded to more. Me is methyl. Energies from the gas include the helping molecule's own adsorption.", "surface": "β-Si₃N₄(0001) with 6.0 NH₂ and 6.0 NH per nm², carrying the product of N–H* + AlMe₃ → N–AlMe₂* + CH₄. Its Al atom is bonded to one N and two NH₂ of the face's own", "molecules": ["AlMe₃, trimethylaluminium (TMA)", "NH₃, ammonia", "CH₄, methane"], "series": [{"series": "on several surfaces: first AlMe₃ monomer binds at X–H and loses Me as CH₄; and in this step NH₃ replaces the grafted group's Me with NH₂, releasing CH₄, helped by one NH₃ from the gas, which passes the proton on", "what_changes": "the surface", "here": "β-Si₃N₄(0001) with 6.0 NH₂ and 6.0 NH per nm²"}, {"series": "on β-Si₃N₄(0001) with 6.0 NH₂ and 6.0 NH per nm²: first MMe₃ binds at N–H and loses Me as CH₄; and in this step NH₃ replaces the grafted group's Me with NH₂, releasing CH₄, helped by one NH₃ from the gas, which passes the proton on", "what_changes": "the central atom M", "here": "Al"}, {"series": "on β-Si₃N₄(0001) with 6.0 NH₂ and 6.0 NH per nm²: first AlL₃ binds at N–H and loses L as HL; and in this step NH₃ replaces the grafted group's L with NH₂, releasing HL, helped by one NH₃ from the gas, which passes the proton on", "what_changes": "the ligand L", "here": "Me"}, {"series": "on β-Si₃N₄(0001) with 6.0 NH₂ and 6.0 NH per nm²: first a precursor of Al binds at N–H and loses Me as CH₄; and in this step NH₃ replaces the grafted group's Me with NH₂, releasing CH₄, helped by one NH₃ from the gas, which passes the proton on", "what_changes": "the rest of the precursor", "here": "AlMe₃ monomer"}, {"series": "on β-Si₃N₄(0001) with 6.0 NH₂ and 6.0 NH per nm²: first AlMe₃ monomer binds at N–H and loses Me as CH₄; and in this step NH₃ replaces the grafted group's Me with NH₂, releasing CH₄, with or without a helper, whose own adsorption counts in energies from the gas", "what_changes": "the helping molecule", "here": "one NH₃ from the gas, which passes the proton on"}], "method": {"slab": "The slab was cut from the bulk crystal, with five atomic planes. Its lowest layers are held at the bulk's places, and their cut bonds are capped with H. Its top was annealed with the learned potential PET-MAD-S 1.6, and r²SCAN+rVV10 then chose among several forms. The cell has r²SCAN+rVV10's own lattice constants. The crystal's own narrow channels run straight through the slab, to its held back. For this record DFT relaxed all but the 60 held atoms of the slab's 167 (AlSi₄₅C₂H₅₀N₆₉), in a periodic cell of 13.16 by 13.16 Å at 120° (1.50 nm²) that is 27.5 Å high.", "dft": "Plane-wave PAW DFT in our DFT code, with a cutoff of 510 eV (around which the plane waves fade out), the Γ point alone, Gaussian smearing of 0.01 eV and a dipole correction. Each gas is one molecule in a box, at the same cutoff. Structures were converged on r²SCAN+rVV10's own forces, to 0.03 eV/Å unless a doubt says otherwise, by our optimiser, in which a learned potential only chooses the next point. Each energy is then a single point with a search for lower electronic states, magnetic ones included. The values in HSE06-D3(BJ), rev-vdW-DF2, RPBE and ωB97M-V are such single points on r²SCAN+rVV10's structures, and not those methods' own minima or saddles. RPBE has no dispersion term, so can put a state that dispersion binds, as it does a large adsorbed molecule, far too high.", "search": "Paths were searched with the potential PET-MAD (PET-MAD-S 1.6, learned from r²SCAN without spin), with D3(BJ) added. From 2 choices of reacting atoms it relaxed 224 poses with the bonds half made, tried to climb from 32 of them to saddles, and drove the bonds from 20 other starts, and found 26 paths, repeats included. A second learned potential made 153 further searches for saddles and relaxed 200 poses of the adsorbed gas. The path that is given began as the second potential's proposal. 7 of the lowest paths were then tried in DFT. The record gives one that runs downhill from the gas if there is one, and otherwise the lowest, preferring those without side reactions. Each saddle has a negative curvature in DFT, and was followed down on both sides. A lower path, or another reaction altogether, may exist. Any barrier between the gas and the path's start wasn't searched for in DFT.", "zero_point_terms": "They are harmonic, from the vibrations of 18 atoms at and around the reacting bonds, with all the others held. Each is for r²SCAN+rVV10's own states, and needn't suit a method whose value is between others.", "warnings": "The optimiser's points go through the program's interface for dynamics, which can warn of a trajectory's energy whenever the search jumps to an unrelated structure. A real change of electronic state at a given structure shows against its single point, and is then listed as a doubt."}, "known_errors": ["This sort of step missed our check against measurements. Against 4 measured apparent activation energies, of silanes with silica's OH and of water with Al–CH₃, with zero-point terms added, r²SCAN+rVV10 was off by 0.27 eV on average (31% of their mean size), and too low in 2. On the same structures the error was 0.26 eV (30%) in HSE06-D3(BJ), 0.28 eV (33%) in rev-vdW-DF2, 0.48 eV (56%) in RPBE. Of 5 differences over 0.3 eV between those cases, r²SCAN+rVV10 had the right sign in 3, and was off by 0.45 eV (55%) on average. One reference was measured in supercritical CO₂, and one is our slope through two measured rates. No barrier of a metal precursor, or on a nitride, was checked. As a rough test of energies, one molecule's ligand exchanges in r²SCAN+rVV10 released this share of a whole cycle's measured heat, which includes the film's condensation: 72% for Al₂O₃.", "In 97 random steps of this kind, searched with one potential, a second search with twice the tries found a path more than 0.1 eV lower, or one with no barrier, in 16, where barriers averaged 0.9 eV. Three slower ones hadn't ended, and neither search can find a mechanism that wasn't among its routes.", "On our structures, mostly of non-metals, VASP's single points repeated 133 of r²SCAN+rVV10's barriers to 0.008 eV on average (1% of their mean size), and 159 reaction energies to 0.012 eV (1%). A finer k-mesh moved such values by under 0.01 eV on average (under 1%), and by 0.17 eV at most.", "Energies are electronic ones, extrapolated to no smearing, with no zero-point, thermal or entropy terms and no spin–orbit coupling. They hold for this slab and coverage, and the slab's size wasn't varied for this case."], "doubts": ["Some of these results are doubtful; see the notes after them."], "reacting_bonds": {"site_and_mechanism": "at the grafted Al, with NH₃ passing the proton on", "bonds_to_form": ["H169–N172", "H173–C160", "Al159–N168"], "bonds_to_break": ["N172–H173", "N168–H169", "Al159–C160"]}, "outcome": "One saddle was found on the path.", "values": [{"quantity": "barrier", "definition": "The energy of the saddle less that of the adsorbed complex. The path itself starts 0.31 eV above the latter, and no barrier between those two was calculated.", "eV": {"r²SCAN+rVV10": 1.53, "HSE06-D3(BJ)": 1.6, "rev-vdW-DF2": 1.38, "RPBE": 1.27, "ωB97M-V": 1.9}, "agreement": "The slab's 4 methods with dispersion span 0.52 eV, or 34% of r²SCAN+rVV10's value.", "zero_point_term_to_add_eV": {"r²SCAN+rVV10": -0.13}}, {"quantity": "saddle's energy from the gas", "definition": "The energy of the saddle less that of the reactants apart. It's negative where the saddle lies below the gas's level.", "eV": {"r²SCAN+rVV10": 0.76, "HSE06-D3(BJ)": 0.84, "rev-vdW-DF2": 0.67, "RPBE": 1.09, "ωB97M-V": 1.18}, "agreement": "The slab's 4 methods with dispersion agree on the sign, and span 0.51 eV, or 67% of r²SCAN+rVV10's value. RPBE, without dispersion, has the same sign as r²SCAN+rVV10.", "zero_point_term_to_add_eV": {"r²SCAN+rVV10": 0.03}}, {"quantity": "reverse barrier", "definition": "The energy of the saddle less that of the path's end.", "eV": {"r²SCAN+rVV10": 1.8, "HSE06-D3(BJ)": 1.8, "rev-vdW-DF2": 1.75, "RPBE": 2.06, "ωB97M-V": 2.15}, "agreement": "The slab's 4 methods with dispersion span 0.40 eV, or 22% of r²SCAN+rVV10's value.", "zero_point_term_to_add_eV": {"r²SCAN+rVV10": -0.06}}, {"quantity": "adsorption energy", "definition": "The energy of the adsorbed complex less that of the reactants apart. It's negative where the gas binds, before it reacts. Only places near the reacting sites were searched.", "eV": {"r²SCAN+rVV10": -0.76, "HSE06-D3(BJ)": -0.76, "rev-vdW-DF2": -0.71, "RPBE": -0.18, "ωB97M-V": -0.72}, "agreement": "The slab's 4 methods with dispersion agree on the sign, and span 0.05 eV, or 7% of r²SCAN+rVV10's value. RPBE, without dispersion, has the same sign as r²SCAN+rVV10.", "zero_point_term_to_add_eV": {"r²SCAN+rVV10": 0.15}}, {"quantity": "reaction energy", "definition": "The energy of the products apart less that of the reactants apart. It's negative where the step releases energy. The surface after was relaxed from this path's end, and may not be in its lowest form.", "eV": {"r²SCAN+rVV10": -0.49, "HSE06-D3(BJ)": -0.4, "rev-vdW-DF2": -0.6, "RPBE": -1.07, "ωB97M-V": -0.43}, "agreement": "The slab's 4 methods with dispersion agree on the sign, and span 0.20 eV, or 41% of r²SCAN+rVV10's value. RPBE, without dispersion, has the same sign as r²SCAN+rVV10.", "zero_point_term_to_add_eV": {"r²SCAN+rVV10": -0.01}}, {"quantity": "reaction energy to the lowest product found", "definition": "The same equation's energy, to the lowest product of a separate search over sites and conformers, which a learned potential proposed and DFT relaxed. No path to that product was calculated. This case's series take this value. Its route or site, before it relaxed: at the grafted Al, with NH₃ passing the proton on. In it Al159 is bonded to N168, N101, C164, N133 and N152; N168 is bonded to H170, H171 and Al159.", "eV": {"r²SCAN+rVV10": -1.29, "HSE06-D3(BJ)": -1.21, "rev-vdW-DF2": -1.23, "RPBE": -1.21, "ωB97M-V": -1.21}, "agreement": "The slab's 4 methods with dispersion agree on the sign, and span 0.08 eV, or 6% of r²SCAN+rVV10's value. RPBE, without dispersion, has the same sign as r²SCAN+rVV10."}, {"quantity": "reaction energy before anything leaves", "definition": "The energy of the path's end less that of the reactants apart.", "eV": {"r²SCAN+rVV10": -1.04, "HSE06-D3(BJ)": -0.96, "rev-vdW-DF2": -1.08, "RPBE": -0.98, "ωB97M-V": -0.97}, "agreement": "The slab's 4 methods with dispersion agree on the sign, and span 0.12 eV, or 12% of r²SCAN+rVV10's value. RPBE, without dispersion, has the same sign as r²SCAN+rVV10.", "zero_point_term_to_add_eV": {"r²SCAN+rVV10": 0.09}}, {"quantity": "desorption energy of what leaves", "definition": "The energy of the products apart less that of the path's end. It includes the surface's relaxation afterwards, and no barrier to it was searched for.", "eV": {"r²SCAN+rVV10": 0.55, "HSE06-D3(BJ)": 0.55, "rev-vdW-DF2": 0.48, "RPBE": -0.09, "ωB97M-V": 0.54}, "agreement": "The slab's 4 methods with dispersion agree on the sign, and span 0.07 eV, or 13% of r²SCAN+rVV10's value. RPBE, without dispersion, has the opposite sign to r²SCAN+rVV10.", "zero_point_term_to_add_eV": {"r²SCAN+rVV10": -0.1}}], "rate_constants": {"about": "log₁₀ of rates in s⁻¹ over one saddle at one site, by harmonic transition-state theory. Each takes its method's energies, and r²SCAN+rVV10's quantum vibrations of the atoms that the zero-point terms cover, with those under 50 cm⁻¹ raised to that. The spread is that of the methods with dispersion. It isn't the whole error, since tunnelling, other paths, anharmonic motion and the other atoms' entropy are left out. None is given where a barrier is too low for the theory, or from a molecule that the method binds by under 3kT. They haven't been checked against measurements, and aren't rates of growth or etching.", "tables": [{"of": "From the adsorbed complex over the saddle. The molecule can desorb instead, so this doesn't rank gases by how readily they react.", "rates": [{"celsius": 100, "log10_per_second": {"r²SCAN+rVV10": -7.5, "HSE06-D3(BJ)": -8.4, "rev-vdW-DF2": -5.5, "RPBE": null, "ωB97M-V": -12.6}, "spread_in_decades": 7.1}, {"celsius": 200, "log10_per_second": {"r²SCAN+rVV10": -3.6, "HSE06-D3(BJ)": -4.3, "rev-vdW-DF2": -2.0, "RPBE": null, "ωB97M-V": -7.6}, "spread_in_decades": 5.6}, {"celsius": 300, "log10_per_second": {"r²SCAN+rVV10": -1.1, "HSE06-D3(BJ)": -1.7, "rev-vdW-DF2": 0.2, "RPBE": null, "ωB97M-V": -4.4}, "spread_in_decades": 4.6}, {"celsius": 400, "log10_per_second": {"r²SCAN+rVV10": 0.7, "HSE06-D3(BJ)": 0.2, "rev-vdW-DF2": 1.8, "RPBE": null, "ωB97M-V": -2.1}, "spread_in_decades": 3.9}]}, {"of": "Backwards from the path's end over the saddle. The molecule can desorb instead, so this doesn't rank gases by how readily they react.", "rates": [{"celsius": 100, "log10_per_second": {"r²SCAN+rVV10": -13.4, "HSE06-D3(BJ)": -13.3, "rev-vdW-DF2": -12.7, "RPBE": null, "ωB97M-V": -18.1}, "spread_in_decades": 5.4}, {"celsius": 200, "log10_per_second": {"r²SCAN+rVV10": -8.7, "HSE06-D3(BJ)": -8.6, "rev-vdW-DF2": -8.1, "RPBE": null, "ωB97M-V": -12.4}, "spread_in_decades": 4.3}, {"celsius": 300, "log10_per_second": {"r²SCAN+rVV10": -5.6, "HSE06-D3(BJ)": -5.6, "rev-vdW-DF2": -5.2, "RPBE": null, "ωB97M-V": -8.7}, "spread_in_decades": 3.5}, {"celsius": 400, "log10_per_second": {"r²SCAN+rVV10": -3.5, "HSE06-D3(BJ)": -3.4, "rev-vdW-DF2": -3.1, "RPBE": null, "ωB97M-V": -6.1}, "spread_in_decades": 3.0}]}]}, "states": {"about": "All of these are r²SCAN+rVV10's, unless a key names another method. An atom's number is its place in the cell, and a bonded neighbour is any atom within about 1.3 times the sum of the covalent radii, which at a saddle can be a mere contact. Energies count from the surface before the step, with any arriving gas far away. An imaginary wavenumber is from DFT's curvature along a direction that the optimiser's model gave, so its size is a lower limit. Stiff vibrations are the harmonic ones above 1300 cm⁻¹, of the atoms around the reacting bonds alone. A slab's gap and edges are those of the whole thin slab at its k-points, surface states and underside included, so they aren't the material's own. Where a molecule has no bound empty level, its LUMO is a state of its box. The dipole is the whole cell's, and is positive where its positive end is on top.", "in_order": [{"state": "the surface before the step", "is": "a minimum", "lengths_Å": {"Al159–C160": 2.0}, "stiff_vibrations_per_cm": [1445, 1464, 2980, 3035, 3150, 3487], "bonded_neighbours_Å": {"Al159": "N101 1.90, N152 2.21, N133 2.31, C160 2.00, C164 2.01", "C160": "H161 1.09, H163 1.10, H162 1.10, Al159 2.00"}, "bader_charges_e": {"Al159": 2.45, "C160": -0.65}, "gap_eV": {"r²SCAN+rVV10": 3.83, "HSE06-D3(BJ)": 4.36}, "band_edges_from_the_vacuum_eV": {"r²SCAN+rVV10": {"highest_filled": -4.67, "lowest_empty": -0.84}, "HSE06-D3(BJ)": {"highest_filled": -5.26, "lowest_empty": -0.89}}, "dipole_e_Å": 0.41}, {"state": "the first arriving gas", "is": "a molecule of NH₃", "lengths_Å": {"N168–H169": 1.01}, "stiff_vibrations_per_cm": [1669, 1671, 3472, 3592, 3593], "bonded_neighbours_Å": {"N168": "H170 1.01, H169 1.01, H171 1.01", "H169": "N168 1.01"}, "bader_charges_e": {"N168": -1.05, "H169": 0.35}, "homo_lumo_gap_eV": {"r²SCAN+rVV10": 6.23, "HSE06-D3(BJ)": 6.76}}, {"state": "the second arriving gas", "is": "a molecule of NH₃", "lengths_Å": {"N172–H173": 1.01}, "stiff_vibrations_per_cm": [1669, 1671, 3472, 3592, 3593], "bonded_neighbours_Å": {"N172": "H174 1.01, H173 1.01, H175 1.01", "H173": "N172 1.01"}, "bader_charges_e": {"N172": -1.05, "H173": 0.35}, "homo_lumo_gap_eV": {"r²SCAN+rVV10": 6.23, "HSE06-D3(BJ)": 6.76}}, {"state": "the adsorbed complex", "is": "a minimum off the path, the lowest that was found with the gas whole, which may lie at another site", "energy_eV": -0.76, "lengths_Å": {"H169–N172": 2.14, "N172–H173": 1.01, "N168–H169": 1.02, "N168–H155": 2.12, "H174–N141": 2.28}, "bonded_neighbours_Å": {"N141": "H147 1.01, H145 1.01, Si88 1.72", "H155": "N152 1.03", "N168": "H170 1.01, H171 1.01, H169 1.02", "H169": "N168 1.02", "N172": "H175 1.01, H173 1.01, H174 1.02", "H173": "N172 1.01", "H174": "N172 1.02"}, "bader_charges_e": {"N141": -1.59, "H155": 0.43, "N168": -1.12, "H169": 0.42, "N172": -1.09, "H173": 0.35, "H174": 0.4, "sum over the atoms from the gas": 0.01}, "gap_eV": {"r²SCAN+rVV10": 3.66, "HSE06-D3(BJ)": 4.15}, "dipole_e_Å": 0.67}, {"state": "the path's start", "is": "a minimum", "energy_eV": -0.46, "lengths_Å": {"H169–N172": 1.88, "H173–C160": 2.81, "Al159–N168": 1.99, "N172–H173": 1.01, "N168–H169": 1.04, "Al159–C160": 1.97}, "other_bonds_since_the_reactants": "N101–Al159 and N152–Al159 parted"}, {"state": "the saddle", "is": "a saddle", "energy_eV": 0.76, "lengths_Å": {"H169–N172": 1.02, "H173–C160": 1.37, "Al159–N168": 1.81, "N172–H173": 1.37, "N168–H169": 2.39, "Al159–C160": 2.17}, "angles_deg": {"H173–N172–H169": 103, "N168–H169–N172": 109, "N172–H173–C160": 162, "Al159–C160–H173": 73, "H169–N168–Al159": 98, "C160–Al159–N168": 116}, "imaginary_wavenumber_per_cm": 1049, "bonded_neighbours_Å": {"Al159": "N168 1.81, N133 1.90, C164 1.96, C160 2.17", "C160": "H162 1.09, H161 1.10, H163 1.10, H173 1.37, Al159 2.17", "N168": "H170 1.01, H171 1.01, Al159 1.81", "H169": "N172 1.02", "N172": "H174 1.01, H169 1.02, H175 1.05", "H173": "C160 1.37"}, "bader_charges_e": {"Al159": 2.47, "C160": -0.61, "N168": -1.53, "H169": 0.41, "N172": -1.13, "H173": 0.4}, "gap_eV": {"r²SCAN+rVV10": 3.33, "HSE06-D3(BJ)": 3.79}, "dipole_e_Å": 0.93, "other_bonds_since_the_reactants": "N101–Al159 and N152–Al159 parted"}, {"state": "the path's end", "is": "a minimum", "energy_eV": -1.04, "lengths_Å": {"H169–N172": 1.02, "H173–C160": 1.09, "Al159–N168": 1.78, "N172–H173": 3.49, "N168–H169": 2.9, "Al159–C160": 3.43}, "bonded_neighbours_Å": {"Al159": "N168 1.78, N133 1.78, C164 1.95", "C160": "H162 1.09, H163 1.09, H161 1.09, H173 1.09", "N168": "H170 1.01, H171 1.01, Al159 1.78", "H169": "N172 1.02", "N172": "H174 1.01, H169 1.02, H175 1.02", "H173": "C160 1.09"}, "bader_charges_e": {"Al159": 2.44, "C160": -0.01, "N168": -1.57, "H169": 0.36, "N172": -1.11, "H173": 0.02}, "gap_eV": {"r²SCAN+rVV10": 3.59, "HSE06-D3(BJ)": 4.12}, "dipole_e_Å": 0.66, "other_bonds_since_the_reactants": "N101–H139 formed, and N101–Al159, N133–H139 and N152–Al159 parted"}, {"state": "the surface after the step", "is": "a minimum", "lengths_Å": {"Al159–N168": 1.77}, "stiff_vibrations_per_cm": [1569, 3450, 3534, 3655], "bonded_neighbours_Å": {"Al159": "N168 1.77, N133 1.78, C164 1.95", "N168": "H170 1.01, H171 1.01, Al159 1.77"}, "bader_charges_e": {"Al159": 2.43, "N168": -1.59}, "gap_eV": {"r²SCAN+rVV10": 3.63, "HSE06-D3(BJ)": 4.15}, "band_edges_from_the_vacuum_eV": {"r²SCAN+rVV10": {"highest_filled": -4.4, "lowest_empty": -0.78}, "HSE06-D3(BJ)": {"highest_filled": -4.99, "lowest_empty": -0.84}}, "dipole_e_Å": 0.63, "other_bonds_since_the_reactants": "N101–H139 formed, and N101–Al159, N133–H139 and N152–Al159 parted"}, {"state": "the first leaving gas", "is": "a molecule of CH₄", "lengths_Å": {"H173–C160": 1.09}, "bonded_neighbours_Å": {"C160": "H161 1.09, H173 1.09, H162 1.09, H163 1.09", "H173": "C160 1.09"}, "bader_charges_e": {"C160": 0.02, "H173": -0.01}, "homo_lumo_gap_eV": {"r²SCAN+rVV10": 9.73, "HSE06-D3(BJ)": 10.18}}, {"state": "the second leaving gas", "is": "a molecule of NH₃", "lengths_Å": {"H169–N172": 1.01}, "stiff_vibrations_per_cm": [1669, 1669, 3473, 3592, 3593], "bonded_neighbours_Å": {"H169": "N172 1.01", "N172": "H174 1.01, H169 1.01, H175 1.01"}, "bader_charges_e": {"H169": 0.35, "N172": -1.05}, "homo_lumo_gap_eV": {"r²SCAN+rVV10": 6.23, "HSE06-D3(BJ)": 6.76}}]}, "structures": {"about": "Positions in Å of the reacting groups and the atoms that hold them, with the vacuum along +z. The slab is periodic in its plane, so two bonded atoms may be printed a cell apart. The minima and saddles are r²SCAN+rVV10's.", "the path's start": "N133 2.21 8.95 14.35; Al159 1.99 9.13 16.24; C160 3.58 8.29 17.03; H161 3.93 7.43 16.44; H162 3.44 7.95 18.06; H163 4.41 9.00 17.05; C164 1.43 10.87 16.98; N168 0.41 7.98 16.56; H169 0.72 7.01 16.81; H170 -0.11 8.33 17.37; H171 -0.28 7.92 15.81; N172 1.67 5.43 17.13; H173 2.66 5.63 17.18; H174 1.49 4.63 17.73; H175 1.42 5.18 16.17", "the saddle": "N133 2.28 8.95 14.32; Al159 2.05 9.20 16.20; C160 3.75 7.94 16.71; H161 4.30 7.15 16.19; H162 4.01 7.93 17.77; H163 4.20 8.85 16.29; C164 2.54 10.88 17.08; N168 0.42 8.59 16.71; H169 1.10 6.43 17.46; H170 -0.18 9.21 17.24; H171 -0.16 8.00 16.14; N172 1.81 6.06 16.82; H173 2.64 7.14 16.66; H174 2.28 5.27 17.24; H175 1.31 5.76 15.95", "the path's end": "N133 1.98 8.92 14.44; Al159 1.83 9.23 16.18; C160 4.77 7.61 16.90; H161 5.64 6.98 17.07; H162 4.04 7.44 17.70; H163 5.07 8.66 16.91; C164 2.47 10.80 17.13; N168 1.03 7.93 17.10; H169 2.57 5.48 17.32; H170 0.86 7.90 18.09; H171 0.67 7.09 16.66; N172 2.35 4.62 16.82; H173 4.34 7.35 15.94; H174 1.89 4.01 17.49; H175 1.66 4.88 16.11"}, "notes_on_the_results": {"doubts": ["By the path's end, N133–H139 parted too. The equation doesn't show that, and the energies include it."]}, "run_times": ["search for the lowest product with the learned potential PET-MAD and D3(BJ), 2 runs (172 to 175 atoms): 858 to 869 s each on 16 vCPUs (AMD EPYC).", "first guesses at the step's saddles with the learned potential PET-MAD and D3(BJ), 2 runs (172 to 175 atoms): 467 to 859 s each on 16 vCPUs (AMD EPYC, Intel Xeon).", "relaxations with a learned potential, and not DFT, 3 runs (166 to 175 atoms): 37 to 60 s each on one shared H100.", "checks of the proposed structures with the learned potential PET-MAD and D3(BJ), 3 runs (172 to 175 atoms): 54 to 1,560 s each on 8 vCPUs (AMD EPYC).", "r²SCAN+rVV10 relaxation in our DFT code, with the learned potential PET-MAD choosing the steps, 16 runs (159 to 175 atoms): 33 to 258 s each on 16 vCPUs (AMD EPYC, Intel Xeon).", "r²SCAN+rVV10 single point in our DFT code, with a search for lower electronic states, 19 runs (159 to 175 atoms): 46 to 227 s each on 16 vCPUs (AMD EPYC, Intel Xeon, Intel Xeon 6975P-C).", "r²SCAN+rVV10 relaxation of a molecule in our DFT code, with the learned potential PET-MAD choosing the steps, 5 runs (4 to 13 atoms): 12 to 60 s each on 8 vCPUs (AMD EPYC, Intel Xeon).", "r²SCAN+rVV10 single point of a molecule in our DFT code, with a search for lower electronic states, 5 runs (4 to 13 atoms): 13 to 66 s each on 8 vCPUs (AMD EPYC, Intel Xeon).", "search for the step's paths with the learned potential PET-MAD and D3(BJ) (175 atoms): 9,001 s on 16 vCPUs (Intel Xeon).", "searches for saddles and their ends with a learned potential, and not DFT, 3 runs (175 atoms): 42 to 966 s each on one shared H100.", "turning groups about their bonds, with no energies: 5 s on 4 vCPUs (AMD EPYC).", "r²SCAN+rVV10 search for saddles and their ends in our DFT code, with the learned potential PET-MAD choosing the steps (175 atoms): 1,453 s on 16 vCPUs (AMD EPYC).", "rev-vdW-DF2 single point in our DFT code, with a search for lower electronic states, 2 runs (166 to 167 atoms): 79 to 130 s each on 16 vCPUs (Intel Xeon).", "RPBE single point in our DFT code, with a search for lower electronic states, 2 runs (166 to 167 atoms): 41 to 187 s each on 16 vCPUs (Intel Xeon).", "HSE06-D3(BJ) single point in our DFT code, with a search for lower electronic states, 2 runs (166 to 167 atoms): 17 s each on one H100.", "ωB97M-V single point in our DFT code, with a search for lower electronic states, 2 runs (166 to 167 atoms): 26 to 40 s each on one H100.", "rev-vdW-DF2 single point of a molecule in our DFT code, with a search for lower electronic states, 3 runs (4 to 5 atoms): 11 to 23 s each on 8 vCPUs (AMD EPYC, Intel Xeon).", "RPBE single point of a molecule in our DFT code, with a search for lower electronic states, 3 runs (4 to 5 atoms): 7 to 25 s each on 8 vCPUs (AMD EPYC, Intel Xeon).", "HSE06-D3(BJ) single point of a molecule in our DFT code, with a search for lower electronic states, 3 runs (4 to 5 atoms): 15 to 25 s each on 8 vCPUs (AMD EPYC, Intel Xeon).", "ωB97M-V single point of a molecule in our DFT code, with a search for lower electronic states, 3 runs (4 to 5 atoms): 38 to 77 s each on 8 vCPUs (AMD EPYC, Intel Xeon).", "rev-vdW-DF2 single points on 4 structures in our DFT code, with a search for lower electronic states (175 atoms): 535 s on 16 vCPUs (AMD EPYC).", "RPBE single points on 4 structures in our DFT code, with a search for lower electronic states (175 atoms): 140 s on 16 vCPUs (Intel Xeon 6975P-C).", "HSE06-D3(BJ) single points on 4 structures in our DFT code, with a search for lower electronic states (175 atoms): 83 s on one H100.", "ωB97M-V single points on 4 structures in our DFT code, with a search for lower electronic states (175 atoms): 112 s on one H100.", "r²SCAN+rVV10 force constants by finite differences in our DFT code, 5 runs (166 to 175 atoms): 576 to 948 s each on 16 vCPUs (AMD EPYC).", "r²SCAN+rVV10 force constants by finite differences in our DFT code, 3 runs (4 to 5 atoms): 47 to 224 s each on 8 vCPUs (AMD EPYC, Intel Xeon)."]}